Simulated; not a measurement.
{"formula": "Na3Li3Fe2F12", "space_group": "Ia-3d", "property": "phonon spectrum", "method": {"name": "harmonic phonons by finite displacements in r²SCAN+U", "program": "The DFT code for the forces and phonopy 4.13 for the interpolation, with our own scripts for the force constants and sums", "known_error": "In our tests of r²SCAN on magnetic insulators, mostly with a U, the highest optical frequency at Γ, without any longitudinal shift, was typically 1% from the measured one and at worst 35% (17 crystals), and the entropy, which lacks the spins' part, up to 22% too low (4)."}, "notes": ["The force constants are from frozen waves at 2 distinct wavevectors, on a superlattice that is at least 12 Å across.", "Its magnetic state has less symmetry than its space group, as has any distortion that comes with it, which can split modes, and where it makes two kinds of one named point, the softer is listed.", "The LO–TO splitting is from Born charges and ε∞ found by perturbation theory with PBEsol+U, on the crystal as relaxed in PBEsol+U, with a U of 3.5 eV on Fe, so the longitudinal modes and the highest frequency are less sure than the rest.", "The optical frequencies at Γ are without the shift of the longitudinal modes.", "The sums over the modes are given whether or not the crystal survives to each temperature, and leave out anharmonicity, thermal expansion and the spins' part.", "An instability between the calculated wavevectors could be missed, as could a weak one to a uniform strain.", "The Debye temperature is that of a Debye spectrum with the same mean frequency, and can lie far from the usual one, which rests on the sound waves.", "The dispersion's lines are in the reciprocal axes of the conventional cell, and run from Γ up to the wave that doubles the primitive cell. A point with * is interpolated, which is least sure for the lowest branches, and can make a real mode imaginary. At ζ = 0 the longitudinal modes have their shift for that direction. The moments make some equivalent directions unlike. Each line is only one of those, and its indices don't say which. Only the lowest and the highest modes are listed, and … stands for the rest.", "The remaining notes are on the crystal's structure and ground state.", "In our tests on five chlorides and bromides, the gap in r²SCAN with a U was up to 1.5 eV too narrow. We have tested no fluoride, whose gap may be several eV too narrow.", "r²SCAN+U can choose the wrong magnetic order, or give one to a crystal that really has none."], "caution": "The crystal's structure or ground state is in some doubt; see the notes after the results.", "values": {"has_imaginary_modes": false, "highest_frequency_cm-1": 625, "optical_frequencies_at_gamma_cm-1": [67, 70, 70, 70, 78, 78, 78, 83, 83, 83, 101, 101, 101, 103, 103, 105, 105, 105, 109, 109, 111, 111, 111, 112, 112, 112, 129, 129, 129, 130, 130, 130, 133, 133, 133, 133, 133, 135, 135, 135, 135, 135, 135, 139, 139, 139, 140, 140, 140, 147, 147, 147, 147, 147, 152, 152, 152, 152, 152, 152, 159, 163, 163, 163, 164, 168, 168, 172, 172, 176, 176, 176, 178, 182, 182, 182, 185, 185, 185, 193, 193, 193, 199, 199, 199, 199, 199, 199, 199, 199, 206, 206, 207, 207, 207, 209, 210, 215, 215, 215, 217, 217, 217, 236, 236, 236, 245, 245, 246, 246, 246, 247, 247, 247, 247, 247, 247, 247, 247, 252, 252, 252, 256, 259, 259, 259, 260, 260, 260, 263, 263, 265, 265, 265, 268, 268, 268, 273, 282, 282, 282, 285, 285, 285, 288, 288, 302, 302, 316, 318, 324, 324, 324, 356, 356, 356, 369, 369, 369, 382, 382, 382, 388, 388, 388, 403, 403, 434, 434, 434, 444, 444, 452, 452, 452, 452, 458, 458, 458, 458, 458, 458, 462, 462, 466, 466, 466, 472, 472, 472, 480, 480, 480, 481, 481, 481, 483, 483, 483, 485, 485, 485, 485, 485, 485, 498, 498, 498, 508, 508, 508, 512, 520, 520, 520, 525, 530, 530, 537, 547, 547, 549, 549, 549, 558, 558, 558, 561, 561, 576, 576, 576, 591, 609, 620, 620, 620], "highest_longitudinal_frequency_at_gamma_cm-1": 623, "frequencies_at_zone_boundary_cm-1": {"H": [66, 66, 66, 66, 66, 66, 72, 72, 72, 72, 77, 77, 92, 92, 102, 102, 102, 102, 102, 102, 118, 118, 118, 118, 118, 118, 120, 120, 120, 120, 124, 124, 124, 124, 124, 124, 129, 129, 129, 129, 129, 129, 130, 130, 130, 130, 145, 145, 145, 145, 145, 145, 150, 150, 155, 155, 155, 155, 155, 155, 161, 161, 162, 162, 162, 162, 168, 168, 168, 168, 168, 168, 172, 172, 172, 172, 172, 172, 179, 179, 179, 179, 179, 179, 193, 193, 193, 193, 196, 196, 197, 197, 197, 197, 197, 197, 212, 212, 212, 212, 212, 212, 225, 225, 225, 225, 225, 225, 232, 232, 232, 232, 248, 248, 248, 248, 248, 248, 257, 257, 262, 262, 262, 262, 268, 268, 268, 268, 268, 268, 269, 269, 269, 269, 269, 269, 276, 276, 281, 281, 281, 281, 281, 281, 288, 288, 288, 288, 288, 288, 299, 299, 299, 299, 299, 299, 364, 364, 364, 364, 370, 370, 370, 370, 370, 370, 413, 413, 424, 424, 424, 424, 424, 424, 453, 453, 453, 453, 454, 454, 454, 454, 454, 454, 462, 462, 462, 462, 462, 462, 472, 472, 474, 474, 474, 474, 482, 482, 482, 482, 482, 482, 496, 496, 496, 496, 503, 503, 509, 509, 509, 509, 509, 509, 524, 524, 524, 524, 524, 524, 536, 536, 536, 536, 536, 536, 560, 560, 560, 560, 560, 560, 592, 592, 614, 614, 614, 614, 614, 614]}, "dispersion_cm-1": {"(ζ, 0, 0)": {"ζ = 0": [0, 0, 0, 67, 70, 70, 70, 78, 78, 79, 83, 83, 83, 101, 101, 101, 103, 103, 105, 105, 105, 109, 109, 111, 111, 111, 112, 112, 112, 129, 129, 129, 130, 130, 130, 133, "…", 576, 576, 576, 591, 609, 620, 620, 620, 623], "ζ = 1/2*": [37, 37, 65, 67, 71, 74, 74, 74, 77, 77, 77, 88, 88, 90, 94, 94, 105, 105, 105, 106, 109, 112, 112, "…", 601, 611, 618, 618, 619, 619], "ζ = 1": [66, 66, 66, 66, 66, 66, 72, 72, 72, 72, 77, 77, 92, 92, 102, 102, 102, 102, 102, 102, 118, 118, 118, 118, 118, 118, 120, 120, 120, 120, 124, 124, 124, 124, 124, 124, 129, 129, 129, 129, 129, 129, 130, 130, 130, 130, 145, 145, 145, 145, 145, 145, 150, 150, 155, 155, 155, 155, 155, 155, 161, 161, "…", 524, 524, 524, 524, 524, 524, 536, 536, 536, 536, 536, 536, 560, 560, 560, 560, 560, 560, 592, 592, 614, 614, 614, 614, 614, 614]}, "(ζ, ζ, 0)": {"ζ = 0": [0, 0, 0, 67, 70, 70, 70, 78, 78, 79, 83, 83, 83, 101, 101, 101, 103, 103, 105, 105, 105, 109, 109, 111, 111, 111, 112, 112, 112, 129, 129, 129, 130, 130, 130, 133, "…", 576, 576, 576, 591, 609, 620, 620, 620, 623], "ζ = 1/4*": [26, 29, 46, 65, 66, 75, 76, 78, 80, 80, 83, 85, 85, 87, 94, "…", 610, 615, 618, 621, 625], "ζ = 1/2*": [50, 50, 54, 54, 70, 70, 81, 81, 84, 84, 86, 86, 90, 90, 94, 94, 95, 95, 105, 105, 111, 111, 112, 112, 114, 114, 114, 114, 120, 120, "…", 562, 562, 586, 586, 606, 606, 613, 613, 624, 624]}, "(ζ, ζ, ζ)": {"ζ = 0": [0, 0, 0, 67, 70, 70, 70, 78, 78, 79, 83, 83, 83, 101, 101, 101, 103, 103, 105, 105, 105, 109, 109, 111, 111, 111, 112, 112, 112, 129, 129, 129, 130, 130, 130, 133, "…", 576, 576, 576, 591, 609, 620, 620, 620, 623], "ζ = 1/2*": [61, 61, 61, 61, 72, 72, 72, 72, 80, 80, 80, 80, 95, 95, 95, 95, 103, 103, 103, 103, 110, 110, 110, 110, 116, 116, 116, 116, 116, 116, 116, 116, 124, 124, 124, 124, 133, 133, 133, 133, 135, 135, 135, 135, 135, 135, 135, 135, 142, 142, 142, 142, 146, 146, 146, 146, 158, 158, 158, 158, "…", 547, 547, 547, 547, 548, 548, 548, 548, 550, 550, 550, 550, 594, 594, 594, 594, 620, 620, 620, 620], "ζ = 1": [66, 66, 66, 66, 66, 66, 72, 72, 72, 72, 77, 77, 92, 92, 102, 102, 102, 102, 102, 102, 118, 118, 118, 118, 118, 118, 120, 120, 120, 120, 124, 124, 124, 124, 124, 124, 129, 129, 129, 129, 129, 129, 130, 130, 130, 130, 145, 145, 145, 145, 145, 145, 150, 150, 155, 155, 155, 155, 155, 155, 161, 161, "…", 524, 524, 524, 524, 524, 524, 536, 536, 536, 536, 536, 536, 560, 560, 560, 560, 560, 560, 592, 592, 614, 614, 614, 614, 614, 614]}}, "density_of_states": {"bin_width_cm-1": 40, "percent_of_modes": [0, 3, 9, 14, 12, 9, 12, 7, 0, 5, 3, 9, 7, 7, 1, 2]}, "mean_frequency_cm-1": 290, "mean_frequency_by_element_cm-1": {"Na": 169, "Li": 457, "Fe": 282, "F": 280}, "debye_temperature_of_the_mean_frequency_K": 557, "widest_gap_cm-1": 32, "branch_groups": [{"branches": 156, "range_cm-1": [0, 324], "kinetic_energy_percent": {"F": 64, "Na": 23}}, {"branches": 84, "range_cm-1": [356, 625], "kinetic_energy_percent": {"F": 53, "Li": 36, "Fe": 11}}], "zero_point_energy_meV_per_atom": 54.0, "vibrational_free_energy_meV_per_atom": {"50 K": 54, "100 K": 52, "200 K": 41, "298 K": 21, "600 K": -78, "1000 K": -267}, "vibrational_entropy_J_per_K_mol_atoms": {"50 K": 1.5, "100 K": 6.0, "200 K": 15.4, "298 K": 23.1, "600 K": 38.8, "1000 K": 51.1}, "isochoric_heat_capacity_J_per_K_mol_atoms": {"50 K": 3.6, "100 K": 9.9, "200 K": 17.3, "298 K": 20.7, "600 K": 23.7, "1000 K": 24.5}, "isochoric_specific_heat_at_298_K_J_per_g_K": 0.964, "mean_on_site_force_constant_N_per_m": {"Na": 43, "Li": 92, "Fe": 358, "F": 111}, "rms_displacement_along_one_axis_at_298_K_Å": {"Na": 0.129, "Li": 0.118, "Fe": 0.091, "F": 0.119}, "rms_displacement_along_one_axis_at_0_K_Å": {"Na": 0.07, "Li": 0.08, "Fe": 0.043, "F": 0.066}}, "structure": {"cell": {"a": 12.309}, "sites": [["Na", "24c", 0.125, 0, 0.25], ["Li", "24d", 0.375, 0, 0.25], ["Fe", "16a", 0, 0, 0], ["F", "96h", 0.0303, 0.0505, 0.6464]], "relaxed_in": "r²SCAN+U (U = 2.5 eV on Fe)", "starting_structure": "a measured one from the Crystallography Open Database"}, "ground_state": {"method": "r²SCAN+U", "program": "dft", "energy_above_hull_meV_per_atom": 0, "magnetic_order": "antiferromagnetic", "kind_of_order_is_decided_in_this_method": false}, "notes_on_the_results": {"notes": ["The zone's boundary is listed only where a wave doubles the cell. The softest mode there has 50% of its kinetic energy on F, 28% on Fe and 18% on Na.", "The forces are those of its calculated antiferromagnetic order at 0 K.", "The remaining notes are on the crystal's structure and ground state.", "The magnetic order is undecided, since the lowest states are too close to rank with confidence.", "The gap depends on the order: in r²SCAN+U and on the same k-points, another state, with a net moment of 2.5 μB per formula unit, has a gap that is 0.09 eV narrower."]}, "run_times": {"this_property": ["r²SCAN+U single point, 54 runs (spin-polarised): from 40 s (80 atoms, 16 k-points) to 2.7 min (160 atoms, 2×2×2 k-mesh) on 16 vCPUs (AMD EPYC), summing to 70 min.", "PBEsol+U single point, 2 runs (80 atoms, spin-polarised): 18 s (3×3×3 k-mesh) and 36 s (4×4×4 k-mesh) on 16 vCPUs (AMD EPYC).", "PBEsol+U relaxation (80 atoms, 3×3×3 k-mesh, spin-polarised, 5 steps): 40 s on 16 vCPUs (AMD EPYC).", "PBEsol+U single point with band energies, 2 runs (80 atoms, 4×4×4 k-mesh, spin-polarised): 55 s (bands at 14 k-points) and 58 s (bands at 13 k-points) on 16 vCPUs (AMD EPYC).", "PBEsol+U DFPT permittivity and Born charges with their ground state (80 atoms, 3×3×3 k-mesh, further k-points of its own for the field's response, spin-polarised): 3.5 min on 16 vCPUs (AMD EPYC).", "phonopy, phonon spectrum and thermal properties from given force constants (80 atoms): 20 s on 4 vCPUs (AMD EPYC).", "phonopy, phonon density of states from given force constants (80 atoms): 7 s on 4 vCPUs (AMD EPYC).", "phonopy, phonon dispersion from given force constants (80 atoms): 3 s on 4 vCPUs (AMD EPYC).", "Together these used 21 vCPU-hours."]}}